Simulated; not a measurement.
{"formula": "YCuSnSe3", "space_group": "P2_1/m", "property": "refractive index and optical absorption", "method": {"name": "r²SCAN+rVV10 by independent particles, moved to HSE06's gap, without excitons, local fields, phonons or spin–orbit coupling", "program": "dft", "known_error": "In our tests on 54 crystals with direct gaps over 1.2 eV, it missed the refractive index measured below the gap by 3% on average, while Abbe numbers were about a quarter too high, and absorption near the edge was often only half the measured."}, "notes": ["The onsets share the error of HSE06's gap. In our tests on 80 compounds of Cu or Ag, HSE06 missed the measured gap by 0.35 eV on average, and was usually too narrow.", "Coordinates of k are in the reciprocal axes of the conventional cell.", "The remaining notes are on the crystal's structure and ground state.", "r²SCAN+rVV10 puts Cu's and Ag's filled d levels too high, so such a compound's gap is typically 0.6 to 1.1 eV too narrow, and can close."], "caution": "Some of these results are doubtful; see the notes after them.", "values": {"refractive_index_at_long_wavelengths": 3.14, "electronic_permittivity": 9.85, "refractive_index_at_589_nm": 3.71, "refractive_index_at_589_nm_by_polarisation": {"nearly perpendicular to the bc plane": 3.38, "along b": 3.73, "at 4° from c": 3.99}, "birefringence_at_long_wavelengths": 0.245, "birefringence_at_589_nm": 0.612, "abbe_number": null, "onset_of_direct_absorption_at_1_per_μm_eV": 2.15, "onset_above_band_gap_eV": 0.47, "onset_of_direct_absorption_at_10_per_μm_eV": 2.5, "direct_absorption_at_589_nm_per_μm": 0.82, "efficiency_of_an_ideal_solar_cell_0.5_μm_thick_by_direct_absorption_percent": 17.7}, "structure": {"cell": {"a": 8.422, "b": 4.005, "c": 8.856, "beta": 103.46}, "sites": [["Y", "2e", 0.1734, 0.25, 0.1699], ["Cu", "2e", 0.5784, 0.25, 0.5777], ["Sn", "2e", 0.6851, 0.25, 0.236], ["Se", "2e", 0.0691, 0.25, 0.8349], ["Se", "2e", 0.275, 0.25, 0.4946], ["Se", "2e", 0.5981, 0.25, 0.8635]], "relaxed_in": "r²SCAN+rVV10", "starting_structure": "a calculated one from the Alexandria database"}, "ground_state": {"method": "r²SCAN+rVV10", "program": "dft", "energy_above_hull_meV_per_atom": 50, "magnetic_order": "none"}, "notes_on_the_results": {"notes": ["Every transition is moved up by 0.61 eV, which makes the least direct gap 1.84 eV, as in HSE06. The band gap in HSE06 is 1.68 eV, and without phonons nothing is absorbed between the two.", "The transition across r²SCAN+rVV10's least direct gap, at a point near k = (0, 0, 0.17), is weak: its Kane energy 2|p|²/m is 0.06 eV, as a mean over polarisations. The first transition at that point whose mean Kane energy is 1 eV or more lies 1.60 eV higher.", "Direct absorption that is under 1 per μm, but can still matter in a thick piece, begins at the least direct gap of 1.84 eV.", "Some polarisation reaches 1 per μm at 1.87 eV, and at 2.45 eV all of them do, a spread of 0.58 eV. The first polarisation lies along b and the last at 5° from a, 90° apart. In between, the strongest absorption falls back to 1.6 per μm, at 2.16 eV.", "Up to 9 eV, the mean ε₂, smoothed by 0.1 eV, has a peak of 15 at 3.9 eV.", "Light of 589 nm lies above the direct gap, so the index there is the real part of a complex one, which we haven't tested and which can change fast with the wavelength. The mean index rises by 0.9389 from 656 to 486 nm, for an Abbe number of 2.9, which doesn't count, since the crystal absorbs at or near those wavelengths.", "Sunlight (AM1.5G) offers 23.0 mA/cm² above the band gap of 1.68 eV, of which a film 500 nm thick on a mirror, with no reflection at its front, absorbs 14.0 by direct transitions. With only the radiative loss of a perfect absorber with that gap, a film's efficiency would be 17.7%."]}, "run_times": {"this_property": ["HSE06 single point with band energies (12 atoms, 48 k-points, bands at 4 k-points): 49 s on 16 vCPUs (AMD EPYC).", "r²SCAN+rVV10 single point with independent-particle optics (12 atoms, 60 k-points, 30-point k-mesh for the optics, 156 bands, k·p interpolation between the k-points): 1.7 min on 4 vCPUs (Intel Xeon).", "r²SCAN+rVV10 single point with independent-particle optics (12 atoms, 60 k-points, 1 k-point for the optics, 29 empty bands): 52 s on 4 vCPUs (Intel Xeon).", "Together these used 23 vCPU-minutes."]}}